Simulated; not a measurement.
{"formula": "Y3BiO7", "space_group": "Cmcm", "property": "Seebeck coefficient against doping and temperature", "of": {"carriers": "holes"}, "method": {"name": "Boltzmann equation at a constant relaxation time, on r²SCAN's bands with spin–orbit coupling", "program": "The DFT code and BoltzTraP2 26.3.1", "known_error": "In our only tests with gaps over 1 eV in r²SCAN, on three oxides and TiCoSb, whose gaps reach 2.2 eV, it fell short of all 14 measured coefficients, typically by a third."}, "notes": ["BoltzTraP2 interpolated the bands from 107 k-points that symmetry leaves distinct, and misses further points near the edges by about 1 meV.", "Each mass is that of one parabolic band with as many holes and the same conductivity or Seebeck coefficient.", "The values without an axis are for grains of all orientations side by side.", "While one sign of carrier conducts, the coefficient depends on how the relaxation time changes with energy, and not on its length. The second set of values has scattering in proportion to the density of states, which in doped crystals missed measurements by more, nearly always falling short, and sometimes had the wrong sign.", "The highest power factor is sought among the dopings of 10¹⁷ to 10²¹ per cm³ that give the coefficient the carriers' own sign, and leave the Fermi level within 0.5 eV of the gap.", "Doping only moves the Fermi level in the static crystal's bands, which is crude at 10²¹ per cm³. Phonon drag and polarons are left out, and whether the crystal can be so doped or so heated isn't calculated.", "The remaining notes are on the crystal's structure and ground state.", "The gap in r²SCAN is typically 20 to 30% too narrow, by our tests."], "caution": "The crystal's structure or ground state is in some doubt; see the notes after the results.", "structure": {"cell": {"a": 7.518, "b": 10.638, "c": 7.605}, "sites": [["Y", "4a", 0, 0, 0], ["Y", "8g", 0.2339, 0.2644, 0.25], ["Bi", "4b", 0, 0.5, 0], ["O", "4c", 0, 0.1372, 0.25], ["O", "4c", 0, 0.4169, 0.25], ["O", "4c", 0, 0.8689, 0.25], ["O", "16h", 0.2073, 0.3736, 0.53]], "relaxed_in": "r²SCAN", "starting_structure": "a calculated one from the Alexandria database"}, "values": {"net_doping_per_cm3": [1e+18, 1e+19, 1e+20, 1e+21], "seebeck_coefficient_microvolt_per_K": {"300 K": [591, 394, 206, 74], "600 K": [692, 494, 299, 126], "900 K": [748, 550, 353, 166]}, "seebeck_coefficient_with_scattering_by_density_of_states_microvolt_per_K": {"300 K": [528, 332, 148, 18], "600 K": [621, 423, 228, 56], "900 K": [678, 480, 283, 97]}, "seebeck_coefficient_by_axis_microvolt_per_K": {"a": {"300 K": [590, 393, 205, 75], "600 K": [691, 493, 298, 125], "900 K": [744, 545, 348, 160]}, "b": {"300 K": [602, 404, 217, 86], "600 K": [708, 510, 316, 141], "900 K": [768, 570, 373, 187]}, "c": {"300 K": [581, 384, 194, 46], "600 K": [671, 473, 278, 108], "900 K": [737, 539, 343, 164]}}, "conductivity_over_relaxation_time_1e18_per_ohm_m_s": {"300 K": [0.016, 0.16, 1.5, 12], "600 K": [0.012, 0.12, 1.2, 9.6], "900 K": [0.0089, 0.088, 0.87, 7.3]}, "conductivity_over_relaxation_time_by_axis_1e18_per_ohm_m_s": {"a": {"300 K": [0.032, 0.32, 3.1, 24], "600 K": [0.025, 0.25, 2.5, 20], "900 K": [0.018, 0.18, 1.8, 15]}, "b": {"300 K": [0.0078, 0.078, 0.77, 7.2], "600 K": [0.0069, 0.069, 0.68, 6.0], "900 K": [0.0054, 0.054, 0.53, 4.7]}, "c": {"300 K": [0.0068, 0.068, 0.64, 3.9], "600 K": [0.0047, 0.046, 0.44, 3.1], "900 K": [0.0031, 0.031, 0.3, 2.4]}}, "fermi_level_below_the_valence_band_top_eV": {"300 K": [-0.11, -0.05, 0.02, 0.14], "600 K": [-0.29, -0.17, -0.05, 0.11], "900 K": [-0.5, -0.32, -0.14, 0.06]}, "conductivity_mass_in_electron_masses": {"300 K": [1.8, 1.8, 1.9, 2.4], "600 K": [2.3, 2.3, 2.4, 2.9], "900 K": [3.2, 3.2, 3.2, 3.9]}, "seebeck_mass_in_electron_masses": {"300 K": [2.1, 2.1, 2.2, 2.5], "600 K": [2.3, 2.3, 2.3, 2.4], "900 K": [2.4, 2.4, 2.4, 2.4]}, "highest_power_factor_over_relaxation_time_1e10_W_per_m_K2_s": {"300 K": 7.2, "600 K": 16, "900 K": 20}, "doping_at_that_power_factor_per_cm3": {"300 K": 3e+20, "600 K": 6e+20, "900 K": 8e+20}, "seebeck_coefficient_at_that_power_factor_microvolt_per_K": {"300 K": 130, "600 K": 163, "900 K": 181}, "gap_of_these_bands_eV": 1.95}, "ground_state": {"method": "r²SCAN", "program": "dft", "energy_above_hull_meV_per_atom": 11, "magnetic_order": "none"}, "notes_on_the_results": {"notes": ["The bands have a gap of 1.95 eV, against a gap of 1.92 eV without spin–orbit coupling.", "Within 0.3 eV of their top, the valence bands have maxima at the zone-boundary point k = (0, 1, 0) (one valley). Here k is in the reciprocal axes of the conventional cell. Valleys with a barrier of under 15 meV between them count as one.", "The remaining notes are on the crystal's structure and ground state.", "The crystal lies 11 meV per atom above another structure of this formula, one built by analogy with a form of Tb₃SbO₇, in space group P-1."]}, "run_times": {"this_property": ["r²SCAN+SOC single point with band energies, 3 runs (22 atoms, 36 k-points): from 17 s (bands at 13 k-points) to 43 s (bands at 102 k-points) on 16 vCPUs (AMD EPYC), summing to 85 s.", "BoltzTraP2, band interpolation and Boltzmann transport (22 atoms, 12 bands, 107 irreducible k-points): 4 s on 4 vCPUs (AMD EPYC).", "BoltzTraP2, band interpolation and search for valleys (22 atoms, 12 bands, 107 irreducible k-points): 3 s on 4 vCPUs (AMD EPYC).", "Together these used 23 vCPU-minutes."]}}